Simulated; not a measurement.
{"formula": "ZnS", "space_group": "P3m1", "property": "Seebeck coefficient against doping and temperature", "of": {"carriers": "electrons"}, "method": {"name": "Boltzmann equation at a constant relaxation time, on r²SCAN's bands with spin–orbit coupling", "program": "The DFT code and BoltzTraP2 26.3.1", "known_error": "In our only tests with gaps over 1 eV in r²SCAN, on three oxides and TiCoSb, whose gaps reach 2.2 eV, it fell short of all 14 measured coefficients, typically by a third. Our checks add no k-points between the lines that a note describes, so a value can occasionally be off by several times what they show, above all where many bands cross near an edge, as in a supercell."}, "notes": ["Each mass is that of one parabolic band with as many electrons and the same conductivity or Seebeck coefficient.", "The values without an axis are for grains of all orientations side by side.", "While one sign of carrier conducts, the coefficient depends on how the relaxation time changes with energy, and not on its length. The second set of values has scattering in proportion to the density of states, which in doped crystals missed measurements by more, nearly always falling short, and sometimes had the wrong sign.", "The highest power factor is sought among the dopings of 10¹⁷ to 10²¹ per cm³ that give the coefficient the carriers' own sign, and leave the Fermi level within 0.5 eV of the gap.", "Doping only moves the Fermi level in the static crystal's bands, which is crude at 10²¹ per cm³. Phonon drag and polarons are left out, and whether the crystal can be so doped or so heated isn't calculated.", "The remaining notes are on the crystal's structure and ground state.", "The gap in r²SCAN is typically 20 to 30% too narrow, by our tests."], "caution": "Some of these results are doubtful; see the notes after them.", "structure": {"cell": {"a": 3.81, "c": 24.91}, "sites": [["Zn", "1a", 0, 0, 0], ["Zn", "1a", 0, 0, 0.2504], ["Zn", "1a", 0, 0, 0.6253], ["Zn", "1b", "1/3", "2/3", 0.1251], ["Zn", "1b", "1/3", "2/3", 0.3755], ["Zn", "1b", "1/3", "2/3", 0.7502], ["Zn", "1c", "2/3", "1/3", 0.5004], ["Zn", "1c", "2/3", "1/3", 0.8751], ["S", "1a", 0, 0, 0.0937], ["S", "1a", 0, 0, 0.3442], ["S", "1a", 0, 0, 0.719], ["S", "1b", "1/3", "2/3", 0.2189], ["S", "1b", "1/3", "2/3", 0.4691], ["S", "1b", "1/3", "2/3", 0.8439], ["S", "1c", "2/3", "1/3", 0.594], ["S", "1c", "2/3", "1/3", 0.9688]], "relaxed_in": "r²SCAN", "starting_structure": "a calculated one from the Materials Project"}, "values": {"net_doping_per_cm3": [1e+18, 1e+19, 1e+20, 1e+21], "seebeck_coefficient_microvolt_per_K": {"300 K": [-288, -116, -31, null], "600 K": [-376, -188, -60, null], "900 K": [-429, -236, -88, null]}, "seebeck_coefficient_with_scattering_by_density_of_states_microvolt_per_K": {"300 K": [-241, -80, -12, null], "600 K": [-325, -141, -26, null], "900 K": [-375, -184, -42, null]}, "seebeck_coefficient_by_axis_microvolt_per_K": {"a": {"300 K": [-288, -117, -30, null], "600 K": [-378, -191, -60, null], "900 K": [-433, -241, -88, null]}, "c": {"300 K": [-287, -115, -31, null], "600 K": [-371, -181, -59, null], "900 K": [-421, -228, -87, null]}}, "conductivity_over_relaxation_time_1e18_per_ohm_m_s": {"300 K": [0.14, 1.3, 9.7, null], "600 K": [0.13, 1.2, 9.7, null], "900 K": [0.12, 1.2, 9.5, null]}, "conductivity_over_relaxation_time_by_axis_1e18_per_ohm_m_s": {"a": {"300 K": [0.14, 1.3, 11, null], "600 K": [0.13, 1.2, 10, null], "900 K": [0.12, 1.2, 10, null]}, "c": {"300 K": [0.14, 1.3, 7.8, null], "600 K": [0.13, 1.2, 8.1, null], "900 K": [0.12, 1.1, 8.2, null]}}, "fermi_level_above_the_conduction_band_bottom_eV": {"300 K": [-0.02, 0.07, 0.34, null], "600 K": [-0.1, 0.05, 0.33, null], "900 K": [-0.2, 0.0, 0.32, null]}, "conductivity_mass_in_electron_masses": {"300 K": [0.21, 0.21, 0.29, null], "600 K": [0.22, 0.23, 0.29, null], "900 K": [0.24, 0.24, 0.3, null]}, "seebeck_mass_in_electron_masses": {"300 K": [0.2, 0.2, 0.22, null], "600 K": [0.2, 0.2, 0.22, null], "900 K": [0.2, 0.2, 0.22, null]}, "highest_power_factor_over_relaxation_time_1e10_W_per_m_K2_s": {"300 K": 1.8, "600 K": 4.6, "900 K": 7.9}, "doping_at_that_power_factor_per_cm3": {"300 K": 7e+18, "600 K": 2e+19, "900 K": 4e+19}, "seebeck_coefficient_at_that_power_factor_microvolt_per_K": {"300 K": -138, "600 K": -146, "900 K": -143}, "gap_of_these_bands_eV": 2.7}, "ground_state": {"method": "r²SCAN", "program": "dft", "energy_above_hull_meV_per_atom": 0, "magnetic_order": "none"}, "notes_on_the_results": {"notes": ["The bands have a gap of 2.70 eV, against a gap of 2.72 eV without spin–orbit coupling.", "The sums count the calculated bands' states within 1.2 eV of the band edges, with BoltzTraP2's limit on the Fermi function's argument (fd._FD_XMAX) set to 60. For the second set, our script finds the mean squared velocity at each energy in bins of 0.005 meV, on up to eight randomly shifted k-meshes.", "BoltzTraP2 interpolated the bands from 294 k-points that symmetry leaves distinct, and misses further points near the edges by about 2 meV. The crystal's lattice planes lie up to 24.9 Å apart, so each k-point near a band edge was put on a line of 16 across the zone, at right angles to those planes. As a check, the sums were repeated with lines of half as many, and with a Fourier series that is smoother from one line to the next, each time with other random shifts. That changes the given tables of Seebeck coefficients and conductivities by 4% or less, with a coefficient's size taken as at least 86 μV/K and at most 500.", "A null Seebeck coefficient at one doping is where the Fermi level would lie over 0.5 eV beyond the gap, which wasn't calculated."]}, "run_times": {"this_property": ["r²SCAN+SOC single point with band energies, 5 runs (16 atoms, 36 k-points): from 21 s (bands at 13 k-points) to 93 s (bands at 126 k-points) on 16 vCPUs, summing to 4.5 min.", "BoltzTraP2, band interpolation and Boltzmann transport, 3 runs (16 atoms, 50 bands): from 56 s (154 irreducible k-points) to 3.0 min (294 irreducible k-points) on 4 vCPUs (AMD EPYC), summing to 6.7 min.", "Together these used 99 vCPU-minutes."]}}